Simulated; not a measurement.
{"fragment": "N(CH3)2", "formula": "C2H6N", "covered_by": "Al*, 16 in the cell, or 15.8 a nm²", "face": "RhAl(110)", "about": "Part of a network of reactions for the thermal atomic layer deposition of RhAl on itself. The slab was cut from the crystal at rev-vdW-DF2's lattice (a = 2.990 Å), and is 6.4 Å thick, with its lowest 50% of atoms held and Al and Rh outermost. In rev-vdW-DF2 it had the lowest surface energy of 8 endings of 5 low-index faces that aren't polar, each in its smallest cell, at chemical potentials midway between those of the film's equilibria with its two neighbouring solids. In rev-vdW-DF2's tests of this slab with Cl, CO and an adatom, a finer k-mesh than the energies' moved an energy of adsorption by up to 0.04 eV (2.3%), a wider cell (where the site was the same) by 0.009 eV (0.5%), and more held layers by 0.06 eV (3.7%), where the percentages are of those energies' mean size.", "method": "Plane-wave PAW DFT in our DFT code. rev-vdW-DF2 made the structures and vibrations, from starts that learned potentials proposed, and r²SCAN+rVV10, optB88-vdW and RPBE are single points on those structures. optB88-vdW is close kin to rev-vdW-DF2, so their agreement shows little. RPBE has no dispersion, so it binds large fragments too weakly, to the slab and to each other. A star marks what is adsorbed. Energies are electronic, with no zero-point energy unless they say so. PET-MAD ran with D3 dispersion. The slab is Al32Rh32, with its lowest 32 atoms held, in a cell of 1.01 nm² by 25 Å, with a dipole correction. Its k-mesh is 2×2 shifted for structures and 3×3 for energies, which are extrapolated from a Gaussian smearing of 0.2 eV. Each energy had a search for lower electronic states. rev-vdW-DF2's also tested for a magnet, and the other methods have spin only where it found one. In a bond or a structure the slab's atoms are marked (s) and the layer's (l), and z is from the slab's highest atom under the layer alone. Atoms count as bonded within 1.22 times the sum of their covalent radii plus 0.1 Å, and hollows of different stacking aren't told apart. Wavenumbers are with the slab held still, so by the reduced mass the stretch of a bond to one of its atoms is too low, by up to about half where that atom is much the lighter. The layer is held still too, so the stretch of a heavy atom's bond to one of its light atoms can be several times too low. The layer serves as the surface. Its atoms stay near their places in the lowest arrangement found in which all touch the slab, and none of the slab's moves by over about 1.8 Å. Each energy is taken against that layer alone. Whatever the equation names is added to the whole layer. Whether such a layer would form, or last at a process's temperature, isn't tested here.", "the_layer_alone_in_rev-vdW-DF2": {"copies_by_their_bonds": {"Al to 1 Al and 1 Rh": 4, "Al to 1 Al and 2 Rh": 4, "Al to 2 Al and 1 Rh": 4, "Al to 2 Al": 2, "Al to 2 Al and 2 Rh": 2}, "contacts_of_bonding_length_between_copies": {"Al–Al": 48}}, "known_errors": ["Against 9 binding energies of H, O and small molecules on Ru, Rh and Ir, derived from measurements, the mean absolute error was 0.33 eV (29% of the mean size) in rev-vdW-DF2, 0.49 (43%) in r²SCAN+rVV10, 0.33 (29%) in optB88-vdW and 0.29 (25%) in RPBE. In rev-vdW-DF2, all of them were too strong. RPBE's error is mostly that of NH₃ and two alkanes, which it binds too weakly or not at all. In rev-vdW-DF2, 7 differences between them of over 0.2 eV (0.61 on average) were 25% off, and 100% had the right sign. So rev-vdW-DF2 missed our pass mark (0.2 eV and 25%, with differences under 50% off and 85% right in sign). Trends between faces are barely tested. No measured case had a halogen, a precursor or a large ligand, or was on Mo or a compound.", "That check is of clean faces. Among spectators only two values were checked, water's binding among O on Ru and CO's barrier to burning among O on Rh (with 0.44 of a layer, against the measured 0.5), and the mean absolute error was 0.18 eV (20% of the mean size) in rev-vdW-DF2, 0.33 (37%) in r²SCAN+rVV10, 0.18 (21%) in optB88-vdW and 0.27 (30%) in RPBE. These are too few for a pass.", "A lower arrangement may exist. A fragment that is no step's reactant has seldom had such a start.", "Of 161 random states and tops on covered faces, a search twice as long from another seed found one lower by over 0.1 eV for 29 (18%), by 1.12 eV at most, and only a higher one for 25. It found one for 1 of the 2 that had none.", "In 14 random cases with no spin in the narrower cells, VASP's r²SCAN+rVV10 gave the saddles' heights over their two ends within 0.008 eV of this program's on average (1.0% of their mean size), and 0.04 eV at worst."], "search": "The learned potential PET-MAD relaxed 112 starts, and then 64 changes to the lowest. Another learned potential relaxed the lowest again, with more starts. DFT relaxed 5 of the proposed structures.", "reaction": "2 CH4(g) + NH3(g) → N(CH3)2* + 2.5 H2(g)", "its_energy_eV": {"covered": {"rev-vdW-DF2": 0.78, "r²SCAN+rVV10": 1.21, "optB88-vdW": 0.58, "RPBE": 1.71, "range": "1.13 eV, 106% of their mean size (0.63 eV without RPBE)", "signs": "agree"}, "clean": {"rev-vdW-DF2": 1.35, "r²SCAN+rVV10": 1.49, "optB88-vdW": 1.28, "RPBE": 2.56}}, "rise_from_the_clean_face_eV": {"rev-vdW-DF2": -0.57, "r²SCAN+rVV10": -0.28, "optB88-vdW": -0.7, "RPBE": -0.85, "range": "0.57 eV, 95% of their mean size (0.42 eV without RPBE)", "signs": "agree"}, "in_rev-vdW-DF2": {"bonded": "N to 2 Al", "bonded_on_the_clean_face": "N to 1 Al and 1 Rh", "bonds_to_the_slab_Å": {"N5–Al(l)": [2.0, 2.05]}, "own_bonds_Å": {"C1–H2": 1.1, "C1–H3": 1.1, "C1–H4": 1.1, "C1–N5": 1.48, "N5–C6": 1.48, "C6–H7": 1.1, "C6–H8": 1.1, "C6–H9": 1.1}, "bader_charge_e": "not given, as its basins were doubtful", "work_function_eV": {"the_layer_alone": 4.21, "with_it": 3.56}, "wavenumbers_cm-1": "85 117 138 227 232 246 260 361 462 886 1021 1079 1101 1136 1204 1384 1408 1423 1438 1440 1455 2892 2895 2947 2952 2992 2997", "structure_Å": "C1 0.00 0.00 5.61; H2 -0.59 0.68 4.97; H3 -0.70 -0.66 6.15; H4 0.55 0.60 6.35; N5 0.93 -0.79 4.78; C6 1.71 -1.70 5.63; H7 2.41 -2.29 5.02; H8 1.04 -2.40 6.16; H9 2.29 -1.14 6.39; Al(l) 2.04 0.26 3.40; Al(l) 0.18 -1.57 3.09"}, "doubts": ["Some of these results are doubtful; see the notes after them."], "notes_on_the_results": {"doubts": ["N(CH3)2* moves distant atoms of the slab or the layer by up to 0.41 Å, so its energy may include a change of the face itself."]}, "run_times": ["a search for a fragment's layers with the learned potential PET-MAD (84 atoms): 952 s on 16 vCPUs (AMD EPYC).", "anneals by molecular dynamics, and relaxations with a learned potential, and not DFT (80 atoms): 127 s on one shared H100.", "relaxations with a learned potential, and not DFT, 2 runs (80 to 89 atoms): 1 to 33 s each on one shared H100.", "rev-vdW-DF2 relaxation of a slab in our DFT code, 8 runs (80 to 89 atoms): 39 to 356 s each on 16 vCPUs (AMD EPYC, Intel Xeon).", "rev-vdW-DF2 single point on a slab in our DFT code, with a search for lower electronic states, 4 runs (80 to 89 atoms): 18 to 218 s each on 16 vCPUs (AMD EPYC).", "a search for a fragment's poses with the learned potential PET-MAD (89 atoms): 625 s on 16 vCPUs (AMD EPYC).", "r²SCAN+rVV10 single point on a slab in our DFT code, with a search for lower electronic states, 2 runs (80 to 89 atoms): 91 to 136 s each on 16 vCPUs (AMD EPYC).", "optB88-vdW single point on a slab in our DFT code, with a search for lower electronic states, 2 runs (80 to 89 atoms): 45 to 47 s each on 16 vCPUs (AMD EPYC, Intel Xeon).", "RPBE single point on a slab in our DFT code, with a search for lower electronic states, 2 runs (80 to 89 atoms): 67 to 141 s each on 16 vCPUs (Intel Xeon).", "rev-vdW-DF2 force constants of an adsorbate by finite differences in our DFT code, 2 runs (89 atoms): 364 to 507 s each on 16 vCPUs (AMD EPYC)."]}